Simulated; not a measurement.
{"formula": "YAu4In", "space_group": "P4/mmm", "property": "Mössbauer parameters", "of": {"nucleus": "197Au"}, "method": {"name": "r²SCAN", "program": "dft", "known_error": "Those of linear gold(I) were 11 to 38% too small, and those of square-planar gold(III) up to 1.9 mm/s off, most of all where the measured one is near zero."}, "notes": ["Spin–orbit coupling is left out, which can move the gradients at and beside Au and In. In our tests it moved some heavy elements' by next to nothing, and Bi's in Bi₂Se₃ by over half.", "The line was fitted to shifts from −1.47 to +2.45 mm/s, so one outside that range may be further off."], "structure": {"cell": {"a": 3.691, "c": 8.911}, "sites": [["Y", "1a", 0, 0, 0], ["Au", "2g", 0, 0, 0.3373], ["Au", "2h", 0.5, 0.5, 0.1714], ["In", "1d", 0.5, 0.5, 0.5]], "relaxed_in": "r²SCAN", "starting_structure": "a calculated one from the Alexandria database"}, "values": {"sites": {"Au1": {"isomer_shift_mm_per_s": null, "quadrupole_splitting_mm_per_s": -1.1, "Vzz_1e21_V_per_m2": -10.3, "asymmetry": 0, "Vzz_axis": "along c (along its bonds to Au and Y)"}, "Au2": {"isomer_shift_mm_per_s": null, "quadrupole_splitting_mm_per_s": -1.35, "Vzz_1e21_V_per_m2": -12.7, "asymmetry": 0.01, "Vzz_axis": "along c (along its bonds to Au and In)"}}}, "ground_state": {"method": "r²SCAN", "program": "dft", "energy_above_hull_meV_per_atom": 90, "magnetic_order": "none"}, "notes_on_the_results": {"notes": ["The parameters are for atoms at rest. Velocities are for the γ ray of 77.3 keV. The splitting has the sign of eQVzz, for the ground level's tabulated quadrupole moment Q of +547 mb (Stone, IAEA, INDC(NDS)-0833, 2021). A site's number counts its element's sites in the structure's order.", "At Au1 the isomer shift comes out as +2.86 mm/s.", "At Au2 the isomer shift comes out as +4.30 mm/s.", "By Löwdin's projections in the DFT code, Au1's d orbitals hold 9.70 electrons, and dxy + dx²−y² − (dxz + dyz)/2 − dz² is +0.02, with z along the axis of Vzz; Au2's d orbitals hold 9.64 electrons, and dxy + dx²−y² − (dxz + dyz)/2 − dz² is +0.02, with z along the axis of Vzz. These counts move charge from anions to cations, so they compare only between sites with like neighbours, and to about 0.03 electron. A positive imbalance makes Vzz more positive, but uneven p orbitals, which aren't counted, often outweigh it.", "The isomer shift is against a source in Pt, from the density at the nucleus by a straight line that is fitted to the measured shifts of 12 sites. It misses those by nearly a fifth of their range, so the shift isn't given as a value.", "The remaining notes are on the crystal's structure and ground state.", "The crystal's relaxation began in space group P-1 with 6 atoms in the primitive cell, and ended within 0.03 Å of the higher symmetry of space group P4/mmm."]}, "run_times": {"this_property": ["r²SCAN single point with electric field gradients (6 atoms, 3,168 k-points): 57 s on 16 vCPUs (Intel Xeon).", "r²SCAN single point with electric field gradients on a coarser k-mesh as a check (6 atoms, 1,440 k-points): 2.4 min on 4 vCPUs (Intel Xeon).", "r²SCAN single point (6 atoms, 720 k-points): 31 s on 16 vCPUs (Intel Xeon).", "Together these used 33 vCPU-minutes."]}}